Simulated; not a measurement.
{"formula": "Rb2LiVCl6", "space_group": "C2/m", "property": "lattice thermal conductivity", "of": {"temperature_K": 600}, "method": {"name": "the phonons' Boltzmann equation with three-phonon, four-phonon and isotope scattering but none by spins, and wave-like tunnelling between branches, on forces from r²SCAN+U", "program": "The DFT code, phono3py 4.13 and FourPhonon 1.3, with our own scripts for the force constants", "known_error": "In our tests near 300 K, some in PBEsol, crystals that were too anharmonic for this method or had imaginary modes came out at 0.3 to 4 times the measured value."}, "notes": ["The crystal is taken as perfectly ordered, and any mixing of its elements on one kind of site, as in a solid solution, would usually lower the conductivity, and greatly if their masses differ widely.", "The forces are those of the ferromagnetic state that was calculated, at 0 K. Heat that the spins carry is left out, and so is their scattering of phonons. That scattering would lower the lattice's part, above all where the spins are disordered. In our test at 300 K, MnF₂, MnO and MnTe, and NiO and Fe₂O₃ with a U, came out at 0.7 to 1.4 times their measured conductivities, but Cr₂O₃ at 3.4 times.", "An element's sites are numbered in the order in which the structure lists them.", "Wavevectors q are in the reciprocal axes of the conventional cell.", "The remaining notes are on the crystal's structure and ground state.", "In our tests on five chlorides and bromides, the gap in r²SCAN with a U was up to 1.5 eV too narrow.", "r²SCAN+U can choose the wrong magnetic order, or give one to a crystal that really has none.", "With a U, an order of the d orbitals can distort a crystal far more than it really does."], "caution": "Some of these results are doubtful; see the notes after them.", "values": {"conductivity_W_per_m_K": null}, "structure": {"cell": {"a": 12.209, "b": 7.045, "c": 12.38, "beta": 109.17}, "sites": [["Rb", "4i", 0.1258, 0, 0.3775], ["Rb", "4i", 0.2916, 0, 0.8728], ["Li", "4i", 0.4132, 0, 0.2381], ["V", "2a", 0, 0, 0], ["V", "2d", 0, 0.5, 0.5], ["Cl", "4i", 0.1986, 0, 0.1208], ["Cl", "4i", 0.382, 0, 0.6219], ["Cl", "8j", 0.042, 0.2407, 0.8826], ["Cl", "8j", 0.1189, 0.2621, 0.6203]], "relaxed_in": "r²SCAN+U (U = 1 eV on V)", "starting_structure": "a calculated one from the Materials Cloud three-dimensional crystals database, as copied in the data set Massive Atomic Diversity"}, "ground_state": {"method": "r²SCAN+U", "program": "dft", "energy_above_hull_meV_per_atom": 0, "magnetic_order": "ferromagnetic", "kind_of_order_is_decided_in_this_method": false}, "notes_on_the_results": {"notes": ["Those differ slightly, which adds to the error of any difference between the runs, and can by itself fail a check.", "The conductivity isn't settled, since in displacements as large as thermal motion's at 600 K the cubic forces are 32.3% of the harmonic ones, and we trust force constants of the lattice at rest only up to 30%. The fitted force constants give no imaginary phonon.", "Its phonons' widths are on average 32.6% of their frequencies, counting none as over 100%, where we trust this perturbation theory only up to 8%. Without four-phonon scattering, whose calculated rates are unsure once they are so high, the mean width would be 16.1%. The solution itself came to 0.37 W/(m K), as a mean over directions. That and the figures below may be far off, and count as no values. In our tests, crystals that were too anharmonic mostly came out at 0.4 to 0.9 times their measured conductivities, but CuI at 4 times. The force constants were fitted to the forces in 70 randomly displaced supercells, with Born charges found by perturbation theory with PBEsol+U, on the crystal as relaxed in that, with a U of 2.4 eV on V.", "By direction, the solution came to 0.35 W/(m K) along a, 0.35 along b and 0.40 along c.", "The heat capacity is 1.62 MJ/(m³ K). In displacements as large as classical thermal motion's, the cubic forces are 32% of the harmonic ones. The strongest bonds set that figure, which says little of a loosely held atom. Over all the modes, most of which carry little heat, the phonons' widths are on average 32.6% of their frequencies, and would be 16.1% without four-phonon scattering. Four-phonon collisions make 39% of the scattering of those that carry the heat.", "Half of the heat is carried by phonons below 32 cm⁻¹, and nine tenths below 201, in a spectrum that reaches 359. Half is carried by free paths of over 1.6 nm, in modes that hold 0.98% of the heat capacity. Half is carried by phonons that are faster than 1.7 km/s, and half by those that live longer than 0.78 ps. These medians follow whichever modes still carry the heat, so more scattering can raise them.", "By frequency, in steps of 50 cm⁻¹ from zero, the shares of the heat are 71, 13, 2, 5, 3 and 2%, with 5% above 300. By branch, counted from the lowest at each wavevector, the first 6 carry 21, 28, 12, 3, 3 and 2%, and the other 54 together 32%.", "These are the 8 modes with the largest shares of the heat on this mesh of 350 wavevectors, each with its number of equivalent wavevectors, its frequency, speed and lifetime, and their joint share: branch 3 at q = (0, 0, 1/5), ×2, 22 cm⁻¹, 3.6 km/s, 2.9 ps, 3.6%; branch 2 at q = (0, 1/7, 1/5), ×4, 19 cm⁻¹, 2.2 km/s, 2.4 ps, 2.3%; branch 2 at q = (0, 1/7, 0), ×2, 15 cm⁻¹, 2.1 km/s, 3.8 ps, 2.2%; branch 2 at q = (1/5, 1/7, 0), ×4, 19 cm⁻¹, 2.0 km/s, 2.8 ps, 2.1%; branch 2 at q = (1/5, 0, 0), ×2, 12 cm⁻¹, 2.0 km/s, 4.7 ps, 1.8%; branch 2 at q = (1/5, 0, −1/5), ×2, 15 cm⁻¹, 2.3 km/s, 3.2 ps, 1.7%; branch 3 at q = (1/5, 1/7, 0), ×4, 31 cm⁻¹, 3.2 km/s, 0.72 ps, 1.4%; branch 1 at q = (1/5, 0, 0), ×2, 9 cm⁻¹, 2.4 km/s, 2.5 ps, 1.4%. The modes nearest Γ also stand for the longer waves that the mesh misses, so their shares, and those of the lowest frequencies, depend on the mesh. The four-phonon rates are sampled at random, so the lifetime and share of a mode that is scattered mostly that way can be far off.", "It would be 22% higher without four-phonon scattering, the same with one isotope of each element, and the same by relaxation times, which treat every collision as resisting the flow. Tunnelling between modes gives 78% of it, or 0.29 W/(m K), which is left out of the shares of the heat above. Our own correction for the longest sound waves, which phono3py's mesh samples poorly, gives 3% of the conductivity. In grains of 100 nm, whose walls scatter every phonon, it is 0.36 W/(m K), or 97% as much. That includes 0.29 W/(m K) of tunnelling, which was calculated again with the walls' scattering added to the modes' widths. Of the heat in those grains, tunnelling aside, half is carried below 33 cm⁻¹ and nine tenths below 205, and the lowest three branches carry 59%. With tunnelling, the conductivity within such a grain is 0.34 W/(m K) along a, 0.35 along b and 0.40 along c. Tunnelling isn't calculated again for the mean values without four-phonon scattering and with one isotope of each element, but is held at 0.29 W/(m K).", "By the fitted force constants, the lowest optical mode at Γ is 29 cm⁻¹, with 85% of its kinetic energy on Cl (41% on Cl3 and 39% on Cl1) and 15% on Rb (12% on Rb2); and the lowest mode of the waves that double the cell, at q = (0, 0, 1/2), is 21 cm⁻¹, moving the atoms mostly along b, with 48% of its kinetic energy on Cl (28% on Cl3 and 14% on Cl1) and 41% on Rb (37% on Rb2). Under 40 cm⁻¹ the fit can be off by tens of cm⁻¹, and can hide a weak instability. A mode can be low because its atoms are heavy, so these shares needn't show which atom is held most loosely.", "At 600 K its phonons are strongly damped. Heat then also shifts their frequencies, which is left out, and can change the value by a third or more.", "A separate calculation of its harmonic spectrum, by frozen waves, found no imaginary mode at its own wavevectors.", "The remaining notes are on the crystal's structure and ground state.", "The crystal's structure is within 0.1 Å of space group R-3m.", "The crystal's relaxation began in space group R-3m with 20 atoms in the primitive cell, and didn't keep that symmetry.", "The magnetic order is undecided, since the lowest states are too close to rank with confidence. The spins lie 7.0 Å or more apart and hardly couple, so they would be paramagnetic at all but the lowest temperatures.", "The gap depends on the order: in r²SCAN+U and on the same k-points, another state, with opposed spins and no net moment, has a gap that is 0.10 eV wider."]}, "run_times": {"this_property": ["Drawing of randomly displaced supercells: 2 s on 4 vCPUs (AMD EPYC).", "r²SCAN+U single point, 71 runs (spin-polarised): from 48 s (60 atoms, 6 k-points) to 13 min (100 atoms, 2×2×2 k-mesh) on 16 vCPUs, summing to 4.4 h.", "r²SCAN+U single point, with its SCF unconverged, 3 runs (6 k-points, spin-polarised): from 14 min (80 atoms) to 29 min (100 atoms) on 16 vCPUs (AMD EPYC), summing to 62 min.", "r²SCAN+U single point, 3 runs (6 k-points, spin-polarised): from 13 min (80 atoms) to 28 min (100 atoms) on 32 vCPUs (AMD EPYC), summing to 59 min.", "PBEsol+U single point, 4 runs (20 atoms, spin-polarised): from 11 s (15 k-points, light settings) to 27 s (24 k-points) on 4 vCPUs (AMD EPYC), summing to 72 s.", "PBEsol+U search for the lowest filling of the orbitals, 2 runs (20 atoms, spin-polarised, light settings): 10 s (9 k-points) and 3.0 min (4 k-points) on 4 vCPUs (AMD EPYC).", "PBEsol+U relaxation, 2 runs (20 atoms, spin-polarised): 17 s (24 k-points, 6 steps) and 22 s (81 k-points, 2 steps) on 16 vCPUs (AMD EPYC).", "PBEsol+U single point with band energies, 2 runs (20 atoms, 81 k-points, spin-polarised): 18 s (bands at 10 k-points) and 26 s (bands at 55 k-points) on 16 vCPUs (AMD EPYC).", "PBEsol+U DFPT permittivity and Born charges with their ground state (20 atoms, 64 k-points, further k-points of its own for the field's response, spin-polarised): 4.4 min on 16 vCPUs (AMD EPYC).", "phono3py and FourPhonon, phonon Boltzmann transport with three-phonon scattering and randomly sampled four-phonon processes, after a fit of force constants to given forces (20 atoms, 350 three-phonon q-points): 7.4 min on 16 vCPUs (AMD EPYC).", "Together these used 122 vCPU-hours."]}}